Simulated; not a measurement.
{"formula": "TbCo12B6", "space_group": "R-3m", "property": "plasma frequency and Fermi velocity", "method": {"name": "r²SCAN", "program": "Our DFT code and BoltzTraP2 26.3.1", "known_error": "In our tests on 28 metals, its plasma frequencies missed the measured ones by 13% in the median and were mostly too high, most of all in the magnets Fe and FeSn, at 1.7 and 2.6 times the measured."}, "notes": ["BoltzTraP2 interpolated the bands from 358 irreducible k-points. The sums over the Fermi surface are at 300 K, without spin–orbit coupling. The plasma frequency is Drude's, unscreened. All electrons are taken to have one mean free path λ, which isn't calculated. Correlations that make electrons heavier are left out.", "These are the figures of the magnetic order that is given, and can change much with that order.", "The remaining notes are on the crystal's structure and ground state.", "Tb is calculated as trivalent, with its 4f electrons held in the core, so their moment and levels are left out. Its PAW file is pslibrary's, regenerated with an added f projector that was set by agreement with VASP.", "r²SCAN puts the magnetic metals Cr, Fe and Co too low in energy beside many of their compounds, so one that has been made can seem unstable, most of all where that element is among its competing phases.", "r²SCAN can give a metal moments that are too large, or that the real one lacks, and can choose the wrong order."], "structure": {"cell": {"a": 9.343, "c": 7.357}, "sites": [["Tb", "3a", 0, 0, 0], ["Co", "18g", 0.3674, 0, 0.5], ["Co", "18h", 0.0907, 0.9093, 0.3671], ["B", "18h", 0.1492, 0.8508, 0.6199]], "relaxed_in": "r²SCAN", "starting_structure": "a calculated one from the Materials Project"}, "values": {"plasma_frequency_eV": 2.76, "rms_fermi_velocity_1e5_m_per_s": 2.21, "resistivity_times_mean_free_path_1e-16_ohm_m2": 17.0, "lowest_plasma_frequency_eV": 2.45, "highest_plasma_frequency_eV": 2.9, "resistivity_times_mean_free_path_along_best_axis_1e-16_ohm_m2": 16.8, "resistivity_times_mean_free_path_along_worst_axis_1e-16_ohm_m2": 17.4, "spin_polarisation_of_current_percent": 54}, "ground_state": {"method": "r²SCAN", "program": "our DFT code", "energy_above_hull_meV_per_atom": 20, "magnetic_order_without_4f_moments": "ferromagnetic"}, "notes_on_the_results": {"notes": ["The plasma frequency is 2.90 eV in the ab plane and 2.45 along c, with a root mean square of 2.76.", "The resistivity times λ is 16.8 × 10⁻¹⁶ Ω m² in the ab plane and 17.4 along c, with a harmonic mean of 17.0.", "The mean plasma frequency is 2.42 eV for the majority spin and 1.33 eV for the minority spin, which add in squares. In these sums the two spins have 0.20 and 0.38 states per eV and atom, with root-mean-square velocities of 3.28 and 1.31 × 10⁵ m/s. With one relaxation time, the current's spin polarisation is 54%, in favour of the majority spin."]}, "run_times": {"this_property": ["Our DFT code, r²SCAN single point with band energies, 6 runs (19 atoms, 1,024 k-points, spin-polarised): from 32 s (bands at 55 k-points) to 73 s (bands at 320 k-points) on 16 vCPUs (AMD EPYC), summing to 5.7 min.", "BoltzTraP2, band interpolation and Boltzmann transport, 3 runs (19 atoms): from 6 s (22 bands, 55 irreducible k-points) to 7 s (23 bands, 358 irreducible k-points) on 4 vCPUs, summing to 20 s.", "Together these used 92 vCPU-minutes."]}}